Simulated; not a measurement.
{"formula": "Ga2Sn3", "space_group": "R-3c", "property": "electric field gradients and quadrupole couplings", "method": {"name": "r²SCAN", "program": "dft", "known_error": "In our tests on 74 crystals, 83 quadrupole couplings of various elements lay typically 10% from the measured ones, and within 25% four times in five, though small ones can be far off."}, "notes": ["The gradients are for atoms at rest. Vzz is the tensor's principal value of largest size. A coupling is the size of eQVzz/h, for the isotope's tabulated quadrupole moment Q (Stone, IAEA, INDC(NDS)-0833, 2021).", "Spin–orbit coupling is left out, which can move the gradients at and beside Sn. In our tests it moved some heavy elements' by next to nothing, and Bi's in Bi₂Se₃ by over half.", "The remaining notes are on the crystal's structure and ground state.", "r²SCAN puts grey tin, the reference for Sn, about 0.1 eV per atom too far below white tin, the metal (against the real difference in Mehl et al., arXiv:2010.07168). So a metal's formation energy can be about 0.1 eV too high for each Sn atom, as our fit to measured intermetallics also finds, with a wide scatter. That changes its energy above the hull only where elemental Sn is a competing phase."], "caution": "Some of these results are doubtful; see the notes after them.", "structure": {"cell": {"a": 7.505, "c": 15.206}, "sites": [["Ga", "12c", 0, 0, 0.0907], ["Sn", "18e", 0.2571, 0, 0.25]], "relaxed_in": "r²SCAN", "starting_structure": "a calculated one from the Alexandria database"}, "values": {"sites": {"Ga": {"Vzz_1e21_V_per_m2": 1.92, "asymmetry": 0.0, "Vzz_axis": "along c (towards a neighbouring Ga)", "isotope": "69Ga", "quadrupole_coupling_size_MHz": 7.93, "highest_NQR_line_MHz": 3.96}, "Sn": {"Vzz_1e21_V_per_m2": 6.63, "asymmetry": 0.52}}}, "ground_state": {"method": "r²SCAN", "program": "dft", "energy_above_hull_meV_per_atom": 215, "magnetic_order": "none"}, "notes_on_the_results": {"notes": ["By Löwdin's projections, Ga's p orbital along the axis of Vzz holds 0.65 electrons, and the two across it 0.68 each on average. These counts move charge from anions to cations, so they compare only between sites with like neighbours, and to about 0.03 electron. In our tests an imbalance of under 0.2 electron followed the gradient poorly.", "At Sn, a coarser mesh of k-points may change the gradient by up to a quarter, or by 0.04 × 10²¹ V/m² where it is small."]}, "run_times": {"this_property": ["r²SCAN single point with electric field gradients, 2 runs (10 atoms): 9 s (10×10×10 k-mesh) and 10 s (12×12×12 k-mesh) on 16 vCPUs.", "r²SCAN single point (10 atoms, 500 k-points): 15 s on 4 vCPUs (AMD EPYC).", "Together these used 6.1 vCPU-minutes."]}}